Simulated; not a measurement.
{"formula": "HfTiMnRh", "space_group": "F-43m", "property": "relaxed structure and formation energy", "method": {"name": "r²SCAN", "program": "dft", "known_error": "On alloys and other crystals with few anions or none in our tests, it missed measured formation enthalpies by 0.05 eV per atom and volumes by 1.5% on average. Its competing phases and elements may have used any of our builds. Put on one zero, their energies agreed within 0.13 meV per atom in nine of ten, but about one magnetic run in fifty ended in another state."}, "notes": ["A learned potential took the relaxation's first steps, and DFT finished it. No distortion of lower symmetry was looked for, except any that an order of spins or orbitals brings, so the crystal may be unstable against one.", "The values with spin–orbit coupling rest on a further run, with no atom moved. All the others leave it out.", "The hull is built from a list of measured and predicted phases of these elements, in the same method. Most of those were relaxed by a learned potential and then loosely by DFT, which in a few left the potential's cell as it was.", "In our tests the cohesive energies of 22 transition metals missed by 0.4 eV per atom on average, and a compound carries its elements' errors in proportion.", "The states at the Fermi level are averaged over about 0.1 eV.", "Our list of phases has no other structure of this formula, so none was compared."], "values": {"formation_energy_eV_per_atom": -0.476, "energy_above_hull_meV_per_atom": 90, "cohesive_energy_eV_per_atom": 5.41, "band_gap_eV": 0.0, "states_at_fermi_level_per_eV_per_atom": 0.24, "unenhanced_sommerfeld_coefficient_mJ_per_K2_per_mol_of_atoms": 0.57, "density_g_per_cm3": 10.54, "volume_Å3_per_atom": 15.13, "magnetic_order": "none", "formation_energy_with_spin_orbit_eV_per_atom": -0.483, "band_gap_with_spin_orbit_eV": 0.0, "states_at_fermi_level_with_spin_orbit_per_eV_per_atom": 0.22, "dimensions_of_bonding": 3, "is_polar": false, "nearest_neighbours_Å": {"Hf–Mn": 2.7, "Hf–Rh": 2.7, "Ti–Mn": 2.7}, "neighbours": {"Hf": "4 Rh at 2.70 Å, 4 Mn at 2.70 Å and 6 Ti at 3.12 Å", "Ti": "4 Mn at 2.70 Å, 4 Rh at 2.70 Å and 6 Hf at 3.12 Å", "Mn": "4 Hf at 2.70 Å, 4 Ti at 2.70 Å and 6 Rh at 3.12 Å", "Rh": "4 Hf at 2.70 Å, 4 Ti at 2.70 Å and 6 Mn at 3.12 Å"}, "lowest_mixture_of_other_formulas": [{"formula": "Ti2MnRh", "space_group": "P4/mmm", "share_of_atoms": 0.5, "formation_energy_eV_per_atom": -0.583, "structure_is_from": "OQMD"}, {"formula": "HfMn2", "space_group": "P6_3/mmc", "share_of_atoms": 0.188, "formation_energy_eV_per_atom": -0.192, "structure_is_from": "the Materials Project"}, {"formula": "Hf2Rh", "space_group": "I4/mmm", "share_of_atoms": 0.188, "formation_energy_eV_per_atom": -0.641, "structure_is_by_analogy": true}, {"formula": "HfRh", "space_group": "Cmcm", "share_of_atoms": 0.125, "formation_energy_eV_per_atom": -0.946, "structure_is_by_analogy": true}], "energy_above_that_mixture_meV_per_atom": 90}, "structure": {"cell": {"a": 6.232}, "sites": [["Hf", "4a", 0, 0, 0], ["Ti", "4b", 0.5, 0.5, 0.5], ["Mn", "4c", 0.25, 0.25, 0.25], ["Rh", "4d", 0.75, 0.75, 0.75]], "relaxed_in": "r²SCAN", "before_relaxation": {"source": "a calculated one from the Alexandria database", "space_group": "F-43m", "cell": {"a": 6.261}, "sites": [["Hf", "4a", 0, 0, 0], ["Ti", "4b", 0.5, 0.5, 0.5], ["Mn", "4c", 0.25, 0.25, 0.25], ["Rh", "4d", 0.75, 0.75, 0.75]]}}, "notes_on_the_results": {"notes": ["The formation energy is relative to hcp Hf, ω-Ti (lower in r²SCAN than its usual form), antiferromagnetic δ-Mn (lower in r²SCAN than its usual form) and fcc Rh.", "No lower state came from starting with parallel or opposed spins.", "It has no gap, as the valence and conduction bands overlap, by at least 0.56 eV.", "With spin–orbit coupling it has no gap, as the valence and conduction bands overlap by at least 0.37 eV. Without it there is none, as they overlap by at least 0.56 eV. The two overlaps come from different k-points, so a change in them needn't all be the coupling's."]}, "run_times": {"relaxation_and_ground_state": ["The learned potential PET-OMat, first guess at the structure, which DFT may not use (4 atoms): 12 s on 4 vCPUs (AMD EPYC).", "r²SCAN single point, 10 runs: from 7 s (4 atoms, 8×8×8 k-mesh, light settings) to 67 s (16 atoms, 128 k-points, spin-polarised, light settings) on 4 vCPUs (Intel Xeon), summing to 4.6 min.", "r²SCAN relaxation, 4 runs (4 atoms): from 11 s (9×9×9 k-mesh, 4 steps) to 29 s (8×8×8 k-mesh, spin-polarised, 9 steps) on 4 vCPUs (Intel Xeon), summing to 92 s.", "r²SCAN single point (4 atoms, 8×8×8 k-mesh, spin-polarised, light settings): 19 s on 4 vCPUs (Intel Xeon).", "r²SCAN single point with band energies, 4 runs (4 atoms, 9×9×9 k-mesh): from 8 s (bands at 12 k-points) to 20 s (bands at 379 k-points) on 4 vCPUs (Intel Xeon), summing to 51 s.", "r²SCAN single point with density of states (4 atoms, 13×13×13 k-mesh): 16 s on 4 vCPUs (Intel Xeon).", "r²SCAN+SOC single point with density of states (4 atoms, 13×13×13 k-mesh): 17 s on 16 vCPUs (Intel Xeon).", "r²SCAN+SOC single point with band energies (4 atoms, 13×13×13 k-mesh, bands at 10 k-points): 34 s on 4 vCPUs (Intel Xeon).", "Together these used 38 vCPU-minutes."]}}